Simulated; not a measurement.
{"formula": "SnAs4Te7", "space_group": "P-3m1", "property": "Seebeck coefficient against doping and temperature", "of": {"carriers": "holes"}, "method": {"name": "Boltzmann equation at a constant relaxation time, on r²SCAN's bands with spin–orbit coupling and without rVV10", "program": "The DFT code and BoltzTraP2 26.3.1", "known_error": "In our tests on six undoped semimetals at 300 K, it had the wrong sign in four, and missed the measured coefficients by 9 to 177 μV/K. In later tests with the DFT code on ScAs and WSi₂, whose bands overlap by over 1 eV, it had the right signs, and missed their small coefficients by up to 7 μV/K. In our tests on 18 doped crystals with gaps under 1 eV in r²SCAN, it missed 76 measured coefficients by 24 μV/K in the median, and nine in ten by under 100."}, "notes": ["BoltzTraP2 interpolated the bands from 171 k-points that symmetry leaves distinct, and misses further points near the edges by about 15 meV.", "Each mass is that of one parabolic band with as many holes and the same conductivity or Seebeck coefficient. Those are of the holes alone, and count the undoped crystal's own among them. The Seebeck mass is null where no such band was found.", "The values without an axis are for grains of all orientations side by side.", "While one sign of carrier conducts, the coefficient depends on how the relaxation time changes with energy, and not on its length. The second set of values has scattering in proportion to the density of states, which in doped crystals missed measurements by more, nearly always falling short, and sometimes had the wrong sign.", "The highest power factor is sought among the dopings of 10¹⁷ to 10²¹ per cm³ that give the coefficient the carriers' own sign, and leave the Fermi level within 0.5 eV of the gap.", "Doping only moves the Fermi level in the static crystal's bands, which is crude at 10²¹ per cm³. Phonon drag and polarons are left out, and whether the crystal can be so doped or so heated isn't calculated.", "The remaining notes are on the crystal's structure and ground state.", "With spin–orbit coupling a gap in r²SCAN+rVV10 is usually too narrow, so it needn't be nearer the real one than the gap without."], "caution": "Some of these results are doubtful; see the notes after them.", "structure": {"cell": {"a": 4.117, "c": 23.395}, "sites": [["Sn", "1a", 0, 0, 0], ["As", "2d", "1/3", "2/3", 0.1635], ["As", "2d", "1/3", "2/3", 0.4225], ["Te", "1b", 0, 0, 0.5], ["Te", "2c", 0, 0, 0.229], ["Te", "2d", "1/3", "2/3", 0.6445], ["Te", "2d", "1/3", "2/3", 0.9154]], "relaxed_in": "r²SCAN+rVV10", "starting_structure": "a calculated one from the Open Quantum Materials Database"}, "values": {"seebeck_coefficient_microvolt_per_K": null}, "ground_state": {"method": "r²SCAN+rVV10", "program": "dft", "energy_above_hull_meV_per_atom": 27, "magnetic_order": "none"}, "notes_on_the_results": {"notes": ["The interpolation misses further points near the edges by about 15 meV, which is more than our check allows. So the figures are only a guide, and aren't counted as this crystal's values.", "The undoped crystal's own electrons and holes change the coefficient by 10 μV/K or more up to 10¹⁹ per cm³ at 300 K, up to 10²⁰ at 600 K and up to 10²⁰ at 900 K, and the second set's often at heavier doping and lower temperature too. Those values hang on the gap, and on giving electrons and holes the same relaxation time. r²SCAN usually makes a gap too narrow. HSE06 gives these bands a gap of 0.14 eV.", "The bands have a gap of 0.04 eV, against a gap of 0.27 eV without spin–orbit coupling. A narrow gap or an overlap can change much with the method, and these results with it.", "Within 0.3 eV of their top, the valence bands have maxima at a point near k = (0, 0.13, 0.37) (6 valleys) and at A (one valley, 0.12 eV lower). Here k is in the reciprocal axes of the conventional cell. Valleys with a barrier of under 15 meV between them count as one.", "The undoped values hang on the gap, and the coefficient above all on the assumption that electrons and holes have the same relaxation time. At 300, 600 and 900 K the two sets disagree even in its sign, so the bands alone don't settle it.", "The remaining notes are on the crystal's structure and ground state.", "In r²SCAN+rVV10, a gap as narrow as this crystal's is often half the real one, or less."]}, "run_times": {"this_property": ["r²SCAN single point, 2 runs (12 atoms): 8 s (36 k-points) and 12 s (144 k-points) on 4 vCPUs (AMD EPYC).", "r²SCAN single point with band energies, 4 runs (12 atoms, 144 k-points): from 13 s (bands at 77 k-points) to 16 s (bands at 52 k-points) on 16 vCPUs (AMD EPYC), summing to 58 s.", "r²SCAN single point with band energies (12 atoms, 144 k-points, bands at 19 k-points): 15 s on 4 vCPUs (AMD EPYC).", "r²SCAN+SOC single point with band energies, 4 runs (12 atoms, 98 k-points): from 34 s (bands at 19 k-points) to 68 s (bands at 79 k-points) on 16 vCPUs (Intel Xeon), summing to 3.3 min.", "BoltzTraP2, band interpolation and Boltzmann transport (12 atoms, 14 bands, 171 irreducible k-points): 8 s on 4 vCPUs (AMD EPYC).", "BoltzTraP2, band interpolation and search for valleys (12 atoms, 14 bands, 171 irreducible k-points): 5 s on 4 vCPUs (AMD EPYC).", "Together these used 71 vCPU-minutes."]}}